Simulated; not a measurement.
{"material": "amorphous Al₈₀B₂₀ oxynitride with 13% N", "family": "silicate glasses and oxynitrides", "design": {"base": "Al", "second": "B", "second_percent": 20, "third": null, "third_percent": 0, "fourth": null, "fourth_percent": 0, "nitrogen": 13}, "nominal_atomic_percent": {"Al": 33.22, "B": 8.3, "N": 7.6, "O": 50.88}, "method": "One cell of this glass, which learned potentials quenched from the melt and DFT then relaxed. One cell's values scatter about the glass's. Springs kept the hot anions from pairing. So fast a quench leaves more disorder than a real glass has, and the composition may really crystallise or unmix. VASP then calculated the cells in r²SCAN+rVV10 at one k-point, without spin. A cell counts as relaxed if no force is over 0.15 eV/Å. A learned potential proposes how the ions follow a strain or a field, and directions in which it slides are pinned. That can leave one cell's modulus a fifth too high. The moduli are Voigt's averages, an upper bound. Neighbours are counted within 1.32 times the cation's usual distance to its three nearest anions, and their means are over the cations. The mean bond length averages each kind of bond's median. The formation energy is from the elements' crystals and molecules, whose runs had their own cutoff and k-meshes, with no correction. The electrons' responses are plain r²SCAN's. The spectrum is of independent electrons on a finer mesh, with the empty bands raised by HSE06's shift. Tauc's line is fitted where α is 30,000 to 200,000 per cm, and no gap is given where it ends well below the cells' lowest transitions. The index is at 633 nm, from ε∞ in a finite field, with that spectrum's dispersion.", "check_against_measurements": {"summary": "Against measurements on dense films and bulk glasses of oxides and oxynitrides, this method's mean error, and its root-mean-square error in a change, were: density 1% low and 5% (45 cases); Young's modulus 18% low and 21% (29 cases); index 1% high and 3% (34 cases); dielectric constant κ 3% low and 37% (76 cases); Tauc gap 13% low and 23% (31 cases, and 1 with no value). Over amorphous materials of all sorts, they were 1% high and 2% for 50 bond lengths, and 1% high and 13% for 53 coordination numbers. No formation energy or thermal conductivity was compared.", "properties": {"density": {"bar": "met", "least_change_taken_as_resolved": "12%"}, "Young's modulus": {"bar": "missed, with an error in a change of 21% (23% among films), against a bar of 11% and 64% for predicting no change", "least_change_taken_as_resolved": "26%"}, "refractive index": {"bar": "missed, with an error in a change of 4.1% among films, against a bar of 3.5% and 19% for predicting no change", "least_change_taken_as_resolved": "7%"}, "dielectric constant κ": {"bar": "missed, with an error in a change of 37% (45% among films), against a bar of 15% and 90% for predicting no change", "least_change_taken_as_resolved": "57%"}, "Tauc gap": {"bar": "missed, with an error in a change of 23%, against a bar of 9% and 39% for predicting no change", "least_change_taken_as_resolved": "26%"}, "mean bond length": {"bar": "missed, with an error in a change of 2.7% among films, against a bar of 2% and 22% for predicting no change", "least_change_taken_as_resolved": "4%"}, "mean coordination number": {"bar": "missed, with an error in a change of 13% (15% among films), against a bar of 10% and 69% for predicting no change", "least_change_taken_as_resolved": "17%"}}}, "atoms_in_the_cell": {"Al": 33, "B": 8, "N": 7, "O": 51}, "density_g_per_cm3": 3.077, "youngs_modulus_gpa": 144.398, "mean_coordination": 4.244, "mean_bond_length_angstrom": 1.756, "formation_energy_ev_per_atom": -2.856, "static_dielectric_constant": 9.141, "refractive_index": 1.713, "tauc_gap_ev": 5.835, "bulk_modulus_gpa": 124.172, "shear_modulus_gpa": 55.275, "electronic_dielectric_constant": 2.888, "hse06_gap_between_levels_at_gamma_ev": 5.478, "failures": [], "structure_from_the_learned_potential": {"cubic_cell_side_angstrom": 10.066, "positions_angstrom": {"Al": [[6.9, 0.628, 0.752], [10.007, 1.046, 6.946], [8.016, 1.403, 4.862], [6.949, 8.146, 8.91], [6.321, 6.671, 4.299], [5.402, 2.463, 6.222], [0.153, 4.166, 8.19], [2.094, 1.975, 9.401], [1.758, 9.124, 8.606], [3.918, 9.818, 0.579], [1.727, 7.879, 1.281], [9.662, 9.715, 9.992], [3.394, 0.323, 5.286], [9.275, 2.225, 1.866], [4.369, 6.598, 0.3], [6.602, 8.806, 5.737], [0.053, 5.047, 5.303], [1.296, 8.105, 6.229], [6.507, 2.821, 3.146], [5.006, 0.494, 8.105], [4.013, 5.026, 3.01], [4.366, 2.69, 1.524], [1.342, 4.423, 1.069], [1.02, 2.171, 4.419], [2.872, 6.0, 7.778], [7.108, 3.528, 0.343], [6.291, 7.768, 1.78], [2.276, 3.217, 6.598], [7.583, 5.726, 6.901], [3.795, 7.319, 5.067], [8.493, 5.261, 2.22], [8.896, 7.2, 4.302], [4.673, 3.676, 8.608]], "B": [[0.956, 0.387, 2.182], [0.589, 6.736, 9.686], [8.451, 5.782, 9.462], [7.619, 10.061, 7.968], [4.86, 5.048, 6.01], [1.505, 6.712, 3.868], [4.795, 9.261, 3.416], [8.745, 9.363, 2.397]], "N": [[0.591, 8.166, 9.865], [0.64, 6.867, 5.073], [7.518, 7.103, 5.619], [9.648, 0.241, 1.685], [6.41, 9.281, 7.515], [8.01, 9.632, 9.293], [5.242, 8.214, 4.42]], "O": [[1.054, 3.413, 9.73], [2.082, 7.539, 7.73], [3.154, 2.775, 8.219], [0.909, 0.629, 9.278], [9.228, 8.649, 3.401], [5.16, 5.413, 4.599], [4.785, 3.426, 3.108], [2.295, 1.64, 5.508], [7.306, 9.955, 4.741], [9.092, 4.753, 6.719], [8.24, 2.143, 3.261], [1.232, 3.815, 4.946], [4.025, 6.231, 6.448], [2.748, 8.72, 5.434], [3.328, 9.974, 8.688], [0.693, 9.501, 7.076], [7.159, 4.138, 2.02], [4.1, 3.776, 6.102], [2.905, 4.177, 1.804], [1.936, 9.554, 1.987], [4.109, 0.293, 3.731], [5.898, 1.648, 1.891], [4.009, 5.461, 9.016], [3.292, 8.038, 0.409], [8.268, 0.918, 7.21], [8.456, 6.238, 0.715], [6.626, 2.574, 5.003], [7.694, 6.608, 8.455], [8.058, 2.031, 0.502], [0.651, 2.573, 7.4], [3.254, 1.53, 0.704], [4.646, 0.835, 6.346], [9.016, 5.403, 3.931], [1.559, 6.087, 0.373], [4.808, 6.244, 1.969], [1.691, 4.823, 7.311], [7.478, 9.249, 1.81], [9.857, 3.991, 1.85], [5.466, 0.215, 9.854], [1.071, 1.675, 2.736], [5.325, 3.552, 0.169], [5.906, 7.484, 0.067], [9.75, 1.376, 5.216], [5.7, 2.308, 7.965], [4.961, 9.002, 2.077], [9.902, 5.886, 8.908], [2.837, 6.261, 3.992], [8.131, 4.386, 9.238], [7.303, 6.796, 2.881], [6.005, 4.863, 6.867], [1.071, 6.972, 2.644]]}}, "structure_relaxed_by_dft": {"cubic_cell_side_angstrom": 10.068, "positions_angstrom": {"Al": [[6.887, 0.626, 0.758], [10.003, 1.061, 6.937], [8.019, 1.408, 4.869], [6.953, 8.147, 8.91], [6.332, 6.666, 4.291], [5.41, 2.479, 6.236], [0.164, 4.165, 8.19], [2.089, 1.981, 9.404], [1.761, 9.13, 8.607], [3.917, 9.824, 0.583], [1.735, 7.874, 1.268], [9.666, 9.713, 9.991], [3.401, 0.326, 5.297], [9.268, 2.22, 1.866], [4.377, 6.597, 0.298], [6.61, 8.802, 5.729], [0.065, 5.053, 5.309], [1.3, 8.121, 6.231], [6.502, 2.812, 3.151], [5.005, 0.494, 8.111], [4.01, 5.029, 3.016], [4.345, 2.694, 1.544], [1.335, 4.417, 1.08], [1.033, 2.18, 4.415], [2.871, 6.008, 7.784], [7.095, 3.52, 0.347], [6.288, 7.77, 1.783], [2.284, 3.219, 6.598], [7.586, 5.722, 6.898], [3.808, 7.312, 5.064], [8.49, 5.262, 2.222], [8.91, 7.204, 4.301], [4.664, 3.67, 8.631]], "B": [[0.963, 0.379, 2.181], [0.576, 6.732, 9.687], [8.447, 5.773, 9.458], [7.62, 10.067, 7.963], [4.86, 5.05, 6.015], [1.509, 6.724, 3.87], [4.799, 9.271, 3.418], [8.748, 9.368, 2.394]], "N": [[0.583, 8.161, 9.858], [0.65, 6.874, 5.076], [7.53, 7.103, 5.614], [9.655, 0.238, 1.686], [6.41, 9.278, 7.51], [8.016, 9.636, 9.287], [5.254, 8.219, 4.41]], "O": [[1.051, 3.419, 9.734], [2.077, 7.546, 7.734], [3.154, 2.774, 8.226], [0.924, 0.621, 9.298], [9.229, 8.649, 3.401], [5.153, 5.431, 4.602], [4.788, 3.431, 3.123], [2.295, 1.64, 5.52], [7.315, 9.958, 4.745], [9.098, 4.755, 6.713], [8.225, 2.123, 3.255], [1.245, 3.823, 4.946], [4.03, 6.239, 6.462], [2.763, 8.722, 5.438], [3.333, 9.972, 8.683], [0.692, 9.521, 7.072], [7.162, 4.127, 2.027], [4.095, 3.775, 6.104], [2.9, 4.169, 1.816], [1.947, 9.55, 1.967], [4.113, 0.305, 3.739], [5.883, 1.649, 1.891], [4.009, 5.457, 9.021], [3.301, 8.038, 0.395], [8.266, 0.931, 7.202], [8.469, 6.235, 0.716], [6.63, 2.581, 5.009], [7.695, 6.61, 8.448], [8.046, 2.025, 0.509], [0.658, 2.574, 7.407], [3.248, 1.531, 0.707], [4.653, 0.849, 6.353], [9.041, 5.41, 3.925], [1.547, 6.081, 0.381], [4.807, 6.243, 1.967], [1.698, 4.825, 7.312], [7.471, 9.252, 1.809], [9.852, 3.98, 1.854], [5.464, 0.211, 9.853], [1.077, 1.669, 2.739], [5.311, 3.554, 0.189], [5.911, 7.485, 0.068], [9.755, 1.397, 5.209], [5.7, 2.315, 7.982], [4.956, 9.01, 2.073], [9.897, 5.875, 8.902], [2.843, 6.256, 3.993], [8.11, 4.38, 9.241], [7.309, 6.789, 2.871], [6.012, 4.856, 6.862], [1.087, 6.991, 2.642]]}}, "run_times": ["melt and quench on the learned potential PET-MAD-S 1.6 (with VASP's single points, to correct its pressure), 6 runs (99 to 101 atoms): 6,334 to 6,759 s each on 4 vCPUs (AMD EPYC).", "r²SCAN+rVV10 relaxation in VASP, 6 runs (99 to 101 atoms): 182 to 498 s each on 16 vCPUs (AMD EPYC, Intel Xeon).", "r²SCAN response to a field in VASP, 4 runs (99 to 101 atoms): 392 to 1,128 s each on 16 vCPUs (AMD EPYC, Intel Xeon).", "r²SCAN+rVV10 force constants in VASP, 4 runs (99 to 101 atoms): 456 to 737 s each on 16 vCPUs (AMD EPYC).", "r²SCAN+rVV10 elastic constants in VASP, 6 runs (99 to 101 atoms): 536 to 872 s each on 16 vCPUs (AMD EPYC, Intel Xeon).", "HSE06 levels in VASP, 4 runs (99 to 101 atoms): 112 to 227 s each on 16 vCPUs (AMD EPYC).", "r²SCAN optical spectrum in VASP, 4 runs (99 to 101 atoms): 322 to 977 s each on 16 vCPUs (AMD EPYC, Intel Xeon)."]}